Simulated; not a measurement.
{"formula": "Ba3Lu2O6", "space_group": "I4/mmm", "property": "Seebeck coefficient against doping and temperature", "of": {"carriers": "electrons"}, "method": {"name": "Boltzmann equation at a constant relaxation time, on HSE06's bands with spin–orbit coupling", "program": "The DFT code and BoltzTraP2 26.3.1", "known_error": "In our only tests with gaps over 1 eV in r²SCAN, on three oxides and TiCoSb, whose gaps reach 2.2 eV, it fell short of all 14 measured coefficients, typically by a third. Our tests had bands that were fitted to HSE06's levels at fewer k-points. Our checks add no k-points between the lines that a note describes, so a value can occasionally be off by several times what they show, above all where many bands cross near an edge, as in a supercell."}, "notes": ["Each mass is that of one parabolic band with as many electrons and the same conductivity or Seebeck coefficient.", "While one sign of carrier conducts, the coefficient depends on how the relaxation time changes with energy, and not on its length. The second set of values has scattering in proportion to the density of states, which in doped crystals missed measurements by more, nearly always falling short, and sometimes had the wrong sign.", "The highest power factor is sought among the dopings of 10¹⁷ to 10²¹ per cm³ that give the coefficient the carriers' own sign, and leave the Fermi level within 0.5 eV of the gap.", "Doping only moves the Fermi level in the static crystal's bands, which is crude at 10²¹ per cm³. Phonon drag and polarons are left out, and whether the crystal can be so doped or so heated isn't calculated.", "The remaining notes are on the crystal's structure and ground state.", "The gap in r²SCAN is typically 20 to 30% too narrow, by our tests."], "caution": "Some of these results are doubtful; see the notes after them.", "values": {"net_doping_per_cm3": [1e+18, 1e+19, 1e+20, 1e+21], "seebeck_coefficient_microvolt_per_K": {"300 K": [-544, -346, -149, -21], "600 K": [-604, -405, -207, -43], "900 K": [-639, -440, -242, -66]}, "seebeck_coefficient_with_scattering_by_density_of_states_microvolt_per_K": {"300 K": [-543, -345, -148, -19], "600 K": [-602, -403, -205, -34], "900 K": [-634, -436, -237, -48]}, "seebeck_coefficient_by_axis_microvolt_per_K": {"a": {"300 K": [-544, -346, -149, -21], "600 K": [-604, -405, -207, -43], "900 K": [-639, -440, -242, -66]}, "c": {"300 K": [-605, -406, -201, -145], "600 K": [-750, -553, -365, -383], "900 K": [-1016, -818, -618, -311]}}, "conductivity_over_relaxation_time_1e18_per_ohm_m_s": {"300 K": [0.025, 0.25, 2.5, 24], "600 K": [0.025, 0.25, 2.5, 23], "900 K": [0.025, 0.25, 2.4, 23]}, "conductivity_over_relaxation_time_by_axis_1e18_per_ohm_m_s": {"a": {"300 K": [0.038, 0.38, 3.7, 35], "600 K": [0.037, 0.37, 3.7, 35], "900 K": [0.037, 0.37, 3.7, 35]}, "c": {"300 K": [1.8e-06, 1.9e-05, 0.00024, 0.0054], "600 K": [3.3e-06, 3.3e-05, 0.00038, 0.044], "900 K": [1.2e-05, 0.00013, 0.0015, 0.13]}}, "fermi_level_above_the_conduction_band_bottom_eV": {"300 K": [-0.11, -0.05, 0.03, 0.33], "600 K": [-0.26, -0.14, 0.0, 0.33], "900 K": [-0.42, -0.24, -0.05, 0.33]}, "conductivity_mass_in_electron_masses": {"300 K": [1.1, 1.1, 1.1, 1.2], "600 K": [1.1, 1.1, 1.1, 1.2], "900 K": [1.1, 1.1, 1.2, 1.2]}, "seebeck_mass_in_electron_masses": {"300 K": [1.5, 1.5, 1.3, 0.7], "600 K": [1.2, 1.2, 1.1, 0.72], "900 K": [1.0, 1.0, 0.99, 0.75]}, "highest_power_factor_over_relaxation_time_1e10_W_per_m_K2_s": {"300 K": 5.6, "600 K": 11, "900 K": 17}, "doping_at_that_power_factor_per_cm3": {"300 K": 8e+19, "600 K": 2e+20, "900 K": 2e+20}, "seebeck_coefficient_at_that_power_factor_microvolt_per_K": {"300 K": -168, "600 K": -168, "900 K": -168}, "gap_of_these_bands_eV": 3.87}, "structure": {"cell": {"a": 4.296, "c": 21.443}, "sites": [["Ba", "2a", 0, 0, 0], ["Ba", "4e", 0, 0, 0.1825], ["Lu", "4e", 0, 0, 0.3982], ["O", "4e", 0, 0, 0.3021], ["O", "8g", 0, 0.5, 0.0838]], "relaxed_in": "r²SCAN", "starting_structure": "a calculated one, made by putting other elements into a structure from the Materials Project or the Crystallography Open Database and relaxing it with the learned potential PET-OMat"}, "ground_state": {"method": "r²SCAN", "program": "dft", "energy_above_hull_meV_per_atom": 16, "magnetic_order": "none"}, "notes_on_the_results": {"notes": ["HSE06's levels were calculated at every k-point. A rough fit to them, from r²SCAN's bands, served only to choose the first of those k-points.", "The bands have a gap of 3.87 eV, against a gap of 2.55 eV in r²SCAN with spin–orbit coupling.", "Within 0.3 eV of their bottom, the conduction bands have minima at the zone-boundary point k = (0.5, 0.5, 0) (one valley). Here k is in the reciprocal axes of the conventional cell. Valleys with a barrier of under 15 meV between them count as one. Where two bands cross, the interpolation can make the crossing look like a valley.", "The sums count the calculated bands' states within 1.2 eV of the band edges, with BoltzTraP2's limit on the Fermi function's argument (fd._FD_XMAX) set to 60. For the second set, our script finds the mean squared velocity at each energy in bins of 0.005 meV, on up to eight randomly shifted k-meshes.", "BoltzTraP2 interpolated the bands from 244 k-points that symmetry leaves distinct, and misses further points near the edges by about 1 meV. The crystal's lattice planes lie up to 10.7 Å apart, so each k-point near a band edge was put on a line of 12 across the zone, at right angles to those planes. As a check, the sums were repeated with lines of half as many, and with a Fourier series that is smoother from one line to the next, each time with other random shifts. That changes the given tables of Seebeck coefficients and conductivities by 2% or less, with a coefficient's size taken as at least 86 μV/K and at most 500.", "The values without an axis are for grains of all orientations side by side. It can conduct under 5% as well along c as it does at best, so the coefficient there is of little use."]}, "run_times": {"this_property": ["r²SCAN+SOC single point with band energies, 3 runs (11 atoms, 64 k-points): from 14 s (bands at 30 k-points) to 26 s (bands at 88 k-points) on 16 vCPUs (AMD EPYC), summing to 54 s.", "r²SCAN+SOC single point with band energies (11 atoms, 64 k-points, bands at 6 k-points): 20 s on 4 vCPUs (AMD EPYC).", "Gaussian-process model of a hybrid's correction to the bands, 4 runs: 1 to 3 s each on 4 vCPUs, summing to 8 s.", "HSE06+SOC single point with band energies, 7 runs (11 atoms, 25 k-points, light settings): from 98 s (bands at 12 k-points) to 9.8 min (bands at 67 k-points) on 16 vCPUs, summing to 34 min.", "BoltzTraP2, band interpolation and Boltzmann transport, 3 runs (11 atoms, 13 bands): from 19 s to 23 s (both of those: 244 irreducible k-points) on 4 vCPUs (AMD EPYC), summing to 62 s.", "BoltzTraP2, band interpolation and search for valleys (11 atoms, 13 bands, 106 irreducible k-points): 3 s on 4 vCPUs (AMD EPYC).", "Together these used 9.5 vCPU-hours."]}}